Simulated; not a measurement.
{"property": "core-level binding energies and their shifts (XPS)", "surface": "Si(100)-(2×1), with one OH and one H on each dimer, and every OH on the same side of the row", "species": "aniline (aniline), adsorbed whole. No atom of it is within bonding distance of the surface. It donates 1 hydrogen bond and accepts 1 hydrogen bond.", "structure_from": "r²SCAN+rVV10 in our DFT code relaxed it, after a search with a learned potential. It's the lowest structure found in which the adsorbate stays whole, and its reactions, which may lead lower, weren't searched for. In that functional it lies at -0.77 eV from the clean slab and the free adsorbate.", "series": ["Core levels after adsorption of ammonia and the primary amines, RNH2, on Si(100)-(2×1), with one OH and one H on each dimer, and every OH on the same side of the row, changing the group R", "Core levels after adsorption of substituted benzenes on Si(100)-(2×1), with one OH and one H on each dimer, and every OH on the same side of the row, changing the substituent", "Core levels after adsorption of aniline on the hydroxylated (100) faces of Si and Ge, changing the share of Ge", "Core levels after adsorption of aniline on Si(100), changing how the surface is ended"], "slab": "The slab was cut from the bulk crystal, with 7 atomic layers and an H-capped back. The lowest 2 layers and their H are held. The best arrangements from annealing with the learned potential PET-MAD-S were at most 0.01 eV lower in DFT. Here its cell has 56 Si, 31 H, 4 O, N and 6 C in all, on 1.18 nm², which makes 0.85 of the added species per nm². The clean face is metastable, as a rearranged form of a slab of 84 atoms lies about 0.8 eV lower in r²SCAN+rVV10.", "definition": "A binding energy is the energy that takes one electron out of that atom's core shell, with the other electrons relaxed and the nuclei held, as in the main line of an X-ray photoelectron spectrum (XPS). It counts from the clean face's vacuum level, with the substrate's own lines held where they are on the clean face, as spectra are aligned in practice. A measured spectrum counts from the sample's Fermi level, and so lies several eV lower, so it's the distances between the lines here, the substrate's included, that compare with one. A shift is this line less the other, so that a positive one is a higher binding energy. Its initial-state part is the change in the depth of the shell's Kohn–Sham level without a hole, and its final-state part is the rest, which is negative where the hole is better screened. Satellites, multiplets and vibrations are left out.", "method": "Plane-wave PAW DFT in VASP 6.6.1, in r²SCAN, HSE06 and PBEsol, all on that one structure, with a cutoff of 450 eV, real-space projectors, Gaussian smearing of 0.05 eV, a shifted 2×2 mesh, and the Coulomb kernel cut off across the vacuum. The PAW files are Si_GW, H, O, N_GW and C. Each energy is the difference of two self-consistent total energies, with and without the hole (ΔSCF). The hole is spherical and has no spin, and the rest of the core is frozen. The runs have no spin. The electron leaves the slab. Our own classical correction turns the thin slab, with a hole in every cell, into a thick solid with one hole. It treats the hole as a charge in a layered dielectric (after Komsa and Pasquarello, Phys. Rev. Lett. 110, 095505, 2013), whose permittivity is the slab's own answer to a field in r²SCAN. With a hole the bands' fillings are held, with few or no empty bands, so VASP's warnings of too few bands and of their order are expected. The energy is minimised until a step gains under 3 meV, or for at most 16 steps (twice, if those still gain over 30), in PBEsol from the ground state's orbitals, and then in each other functional from the last one's. That aims at the state which grows out of the ground state, though where the hole pulls an empty level down, electrons can drift into it. HSE06 took one point of that mesh, plus r²SCAN's change from there to the whole mesh. Charges are Bader's, from critic2, and count the hole's own. They're only a rough guide to a shift, since a hole makes its atom's basin swell, and the border between two atoms of one element moves easily. So a species' gain of Bader electrons overstates what the hole draws from the slab, most of all where its atom is bonded to the surface. A bond here is a distance within about 0.4 Å of the sum of two covalent radii.", "scale": "The calculation gives only differences, so each functional is made to match one measured line of each element, which no shift depends on: N 1s at 405.52 eV in NH3 gas (as given by Jana and Herbert, 2023); C 1s at 290.84 eV in CH4 gas (as given by Wang and Chong, 2025); Si 2p3/2 at 107.1 eV in SiH4 gas (our estimate from the 107.3 eV that Ozaki et al., 2016 give for Si 2p, which we take for the doublet's centre).", "known_errors": "Our lab check was on bare and ended faces of Si, Ge, diamond and SiC, small organic molecules on Si and Ge, and bare III–V faces. r²SCAN missed 31 measured shifts between two lines of one element in one sample by 0.12 eV on average, or 25% of their mean size (HSE06 by 0.12 eV and PBEsol by 0.14 eV), and by 0.6 at most, and had the right sign in 24 of the 25 of 0.2 eV or more. It missed 6 distances between lines of unlike elements by 0.17 eV on average, or 0.06% (HSE06 by 0.16 eV and PBEsol by 0.24 eV), and by 0.3 at most. In a change of those from one species or surface to another it missed by 0.23 eV, or 25% of the changes' mean size. That met our own marks. On the molecules by which we chose the PAW files, r²SCAN's shifts differed on average from those of all-electron PySCF, whose whole core relaxes, by 0.04 eV for N (1%; 8 molecules; 0.02 eV in the final-state part alone), 0.05 eV for C (1%; 10 molecules; 0.03 eV in the final-state part alone) and 0.18 eV for Si (7%; 6 molecules; 0.11 eV in the final-state part alone). In tests on a few insulators and semiconductors, a line moved by 0.03 eV on average and 0.16 at most with the holes twice as far apart, at the same coverage (21 holes, in PBEsol); by 0.03 eV on average and 0.10 at most with a thicker slab (9 holes, in PBEsol); by 0.01 eV on average and 0.08 at most with a finer k-mesh (15 holes, in PBEsol); by 0.03 eV on average and 0.13 at most with a cutoff of 600 eV and exact projectors (9 holes, in r²SCAN). No shift of a surface species from a free molecule was checked against measurements, and such a one also has the error of the face's vacuum level. The lines are for this coverage, and include the field of the species in the other cells. In three PBEsol tests outside metals, a quarter of the coverage moved a line by 0.14 to 0.37 eV, or 14 to 27% of the species' change to the vacuum level. A line also depends on its structure: bonds 0.02 Å shorter moved one molecule's Hf 4f by 0.22 eV.", "substrate": {"about": "Its own lines are of a hole on one atom near the clean slab's middle, which is only 6 Å under its outermost atoms, moved by their initial-state shifts to the mean of that element's atoms there.", "binding_energy_eV": {"Si 2p3/2": {"r²SCAN": 103.57, "HSE06": 103.68, "PBEsol": 103.71}}, "standard_deviation_of_those_atoms'_levels_in_r²SCAN_eV": {"Si": 0.15}, "electronic_permittivity_in_the_slab's_middle_in_r²SCAN": 11.2, "change_of_the_vacuum_level_from_the_clean_face's_in_r²SCAN_eV": -0.23}, "lines": [{"line": "N 1s", "atom": "N1", "which_is": "N in aniline (which has no bond to the surface), bonded to 2 H and C", "atoms_like_it_with_itself": 1, "bond_lengths_ang": {"H": [1.01, 1.02], "C": [1.41]}, "hydrogen_bonds": ["accepted from O, 1.73 Å from the H", "donated to O, 1.98 Å from the H"], "height_over_the_clean_face's_outermost_heavy_atom_ang": 1.8, "binding_energy_eV": {"r²SCAN": 404.35, "HSE06": 404.37, "PBEsol": 404.36}, "shifts": [{"from": "free aniline's N bonded to 2 H and C", "eV": {"r²SCAN": -0.93, "HSE06": -0.9, "PBEsol": -0.95}, "initial-state_part_in_r²SCAN_eV": 0.43, "final-state_part_in_r²SCAN_eV": -1.36}], "in_r²SCAN": {"bader_charge_without_and_with_the_hole_e": [-1.29, -1.24], "species'_gain_of_bader_electrons_with_the_hole": 0.12, "correction_for_the_hole's_images_already_included_eV": 3.24}}, {"line": "C 1s", "atom": "C2", "which_is": "C in aniline (which has no bond to the surface), bonded to 2 C and N", "atoms_like_it_with_itself": 1, "bond_lengths_ang": {"C": [1.39, 1.39], "N": [1.41]}, "height_over_the_clean_face's_outermost_heavy_atom_ang": 2.2, "binding_energy_eV": {"r²SCAN": 290.47, "HSE06": 290.54, "PBEsol": 290.5}, "shifts": [{"from": "free aniline's C bonded to N and 2 C", "eV": {"r²SCAN": -0.87, "HSE06": -0.87, "PBEsol": -0.9}, "initial-state_part_in_r²SCAN_eV": 0.3, "final-state_part_in_r²SCAN_eV": -1.17}], "in_r²SCAN": {"bader_charge_without_and_with_the_hole_e": [0.38, -0.86], "species'_gain_of_bader_electrons_with_the_hole": 0.07, "correction_for_the_hole's_images_already_included_eV": 3.35}}, {"line": "C 1s", "atom": "C3", "which_is": "C in aniline (which has no bond to the surface), bonded to H and 2 C", "atoms_like_it_with_itself": 5, "bond_lengths_ang": {"H": [1.09], "C": [1.39, 1.39]}, "height_over_the_clean_face's_outermost_heavy_atom_ang": 3.2, "binding_energy_eV": {"r²SCAN": 289.21, "HSE06": 289.26, "PBEsol": 289.25}, "shifts": [{"from": "free aniline's C bonded to H and 2 C (the one at 289.86 eV in r²SCAN, 1.39 and 1.40 Å from its heavy neighbours)", "eV": {"r²SCAN": -0.66, "HSE06": -0.65, "PBEsol": -0.7}, "initial-state_part_in_r²SCAN_eV": 0.4, "final-state_part_in_r²SCAN_eV": -1.06}], "in_r²SCAN": {"bader_charge_without_and_with_the_hole_e": [-0.17, -1.26], "species'_gain_of_bader_electrons_with_the_hole": 0.07, "range_of_the_like_atoms'_initial-state_shifts_from_this_one_eV": [-0.14, 0.09], "correction_for_the_hole's_images_already_included_eV": 3.41}}], "agreement_of_the_functionals": {"shifts_whose_sign_they_agree_on": 3, "shifts_whose_sign_they_disagree_on": 0, "their_mean_span": "0.05 eV, or 6% of the shifts' mean size"}, "structure": {"about": "In Å, with z along the outward normal. The atoms with lines are numbered, and the rest of the species and the slab's nearest atoms follow.", "cell_ang": [[10.872, 0.0, 0.0], [0.0, 10.872, 0.0], [0.0, 0.0, 25.0]], "atoms": ["N1 0.00 0.00 0.00", "C2 -1.06 0.81 0.47", "C3 -1.93 0.34 1.45", "C -3.00 1.12 1.86", "C -3.23 2.37 1.29", "C -2.36 2.83 0.30", "C -1.29 2.06 -0.11", "H 0.40 -0.59 0.72", "H 0.73 0.53 -0.48", "H -1.76 -0.64 1.89", "H -3.67 0.74 2.62", "H -4.06 2.97 1.62", "H -2.52 3.80 -0.15", "H -0.61 2.42 -0.88", "H -0.74 -1.07 -1.15", "O 1.90 1.48 -1.77", "H -1.09 4.35 -1.93", "H 2.48 2.19 -1.48", "O -1.22 -1.65 -1.80", "H -3.89 1.51 -1.91", "Si 2.25 0.93 -3.32", "Si -1.49 4.65 -3.34"]}, "run_times": ["the ground state of a slab in VASP, in PBEsol and then r²SCAN, with its answer to a field (98 atoms): 844 s on 16 vCPUs (AMD EPYC).", "the ground state of a slab in VASP, in PBEsol and then r²SCAN and then HSE06 (98 atoms): 978 s on 16 vCPUs (AMD EPYC).", "a core hole of a slab in VASP, in PBEsol and then r²SCAN, 3 runs (98 atoms): 285 to 444 s each on 16 vCPUs (AMD EPYC, Intel Xeon).", "a core hole of a slab in VASP, in PBEsol and then r²SCAN and then HSE06, 3 runs (98 atoms): 317 to 494 s each on 16 vCPUs (AMD EPYC, Intel Xeon)."]}